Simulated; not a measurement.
{"material": "amorphous SiO₂/largely crystalline HfO₂ with an oxide layer of 50% Al and 50% Y", "family": "dipole layers between amorphous silica and largely crystalline hafnia", "design": {"dopant": "Y", "codopant": "Al", "share": 50}, "added_cations_1e14_per_cm2": {"Al": 3.63, "Y": 3.63}, "method": "Learned potentials made this structure. NEP89 quenched the two films, and PET-MAD relaxed them, and then, with every mass set to 25 u, melted the middle of the stack at 5000 K, held it at 3200 K for 4.5 ps, cooled it to 1400 K in 9 ps and then to 100 K, and relaxed it. r²SCAN at 500 eV (PAW, Γ point, dipole correction) then relaxed it for up to 12 steps, towards 0.12 eV/Å. Atoms tagged 0 stayed where the potentials put them, and those tagged 2 moved as one body. The undoped stacks' and crystalline oxides' values were calculated beforehand in the DFT code, with the same PAW files. A threshold shift is the vacuum step of a blank, which is the same stack with a layer of HfO₂, less this stack's.", "check_against_measurements": "This method missed its check: for six elements, differences between mean shifts were 0.32 V off, where 0.25 was allowed and predicting no change gives 0.44. That supports a large change's direction, and not its size. The other quantities are unchecked. Measured with Al alone, in other stacks: +40 mV for each 10¹⁴/cm² (Suarez-Segovia et al., IEEE Electron Device Letters), and +0.12 V for 0.56 nm of its oxide (Zheng et al., IEEE Transactions on Electron Devices, 2022). Measured with Y alone, in other stacks: −0.14 V for 0.1 nm of its oxide, and −0.22 V for 0.7 nm (Zheng et al., IEEE Transactions on Electron Devices, 2022).", "limits": "There is no silicon channel, gate metal or fixed charge, and the layer was put at the interface by hand. The potentials have no explicit long-range electrostatics. PET-MAD's energies favour large dipoles more than r²SCAN's do, so it probably exaggerates differences between layers. The slab's free faces can set its gap. The melt's height is fixed by an assumed volume for each oxide, which the added thickness mostly repeats.", "note": "This is one small glass. Its step scatters from glass to glass by 0.6 to 1.2 V, depending on the layer, so only the mean of many is a prediction. A state's shares are as the DFT code divides it among the atoms, and another division would give other shares.", "zero_of_the_shifts": "The blank only adds HfO₂ to HfO₂, which should shift nothing, yet its vacuum step lies 0.26 ± 0.05 V from that of the stack with no layer, for an unknown cause. So the zero of these shifts is unsure by about that much, and those from the blank were mostly more negative than the measured ones. This layer's mean shift is negative from the blank and positive from the stack with no layer, so the calculation doesn't show which way it moves a threshold.", "threshold_shift_of_all_cells_V": {"mean": -0.181, "standard_error": 0.07, "cells": 128, "mean_from_the_stack_with_no_layer": 0.084}, "r2SCAN": {"vacuum_step_hafnia_less_silica_eV": -0.569, "slab_gap_eV": 4.027, "highest_filled_state_shares": {"O": 0.95, "Si": 0.0, "Hf": 0.05, "Al": 0.0, "Y": 0.0}, "lowest_empty_state_shares": {"O": 0.46, "Si": 0.04, "Hf": 0.04, "Al": 0.01, "Y": 0.45}, "threshold_shift_V": -0.576, "largest_force_left_eV_per_angstrom": 0.616, "dopants": {"Al": {"effective_coordination_number": 3.86, "oxygen_bond_angstrom": 1.75, "share_of_its_oxygens_on_Si": 0.21, "share_of_its_oxygens_on_Hf": 0.64}, "Y": {"effective_coordination_number": 4.69, "oxygen_bond_angstrom": 2.24, "share_of_its_oxygens_on_Si": 0.5, "share_of_its_oxygens_on_Hf": 0.44}}, "Si_O_Si_bridges": 44, "oxygens_on_one_Si": 8, "O_O_bonds": 0}, "structure_from_the_learned_potentials": {"cell_angstrom": [10.5, 10.5, 29.0], "elements": "O O O O O O O O O Si O O Si Si O Si Si Si O O O O O O O Si O O O O O Si O O O O O O O O O O Si Si Si O Si O O O Si O O O Si Si O O Si Si Si O Si O Si Si O O Si O Si Si O Hf O O Hf Hf Hf O O Hf Hf O O O O Hf O O O O Hf Hf Hf Hf Hf O O O O Hf Hf O O O Hf O Hf O O O Hf Hf O O Hf O O Hf O Hf O O O Hf Hf O O O O O O Hf O O O O O O O O O O O O Al O O O O O Al O Al O Al O Y O Y Y Y O", "tags": "01101110110101000101001000100111001000011100110111111101000100000100111121112212122111121122111111222112222212221121222222121221111122122212111111111111111111111111", "positions_angstrom": [[2.528, 2.356, 7.885], [2.876, 8.251, 11.146], [9.823, 0.027, 10.742], [9.384, 2.866, 5.612], [0.227, 1.611, 12.491], [2.56, 5.549, 13.534], [6.988, 1.467, 17.776], [5.701, 1.542, 8.271], [4.128, 0.062, 12.241], [1.842, 7.504, 10.117], [9.777, 0.232, 5.882], [1.776, 6.034, 10.815], [1.121, 2.605, 8.659], [10.211, 3.146, 12.824], [4.651, 5.591, 5.343], [5.046, 5.304, 8.497], [5.757, 1.38, 6.658], [9.642, 9.15, 9.88], [10.267, 6.33, 7.698], [8.828, 3.657, 12.173], [6.161, 8.542, 8.0], [0.676, 4.146, 8.503], [6.07, 8.103, 10.763], [8.3, 8.687, 6.331], [2.06, 7.514, 8.483], [2.782, 2.344, 6.267], [1.997, 0.104, 10.875], [6.246, 7.569, 5.557], [6.214, 5.723, 7.465], [1.85, 8.019, 14.804], [0.444, 8.28, 10.155], [1.416, 5.732, 12.374], [2.756, 3.814, 5.579], [6.211, 10.37, 6.183], [7.43, 3.1, 10.077], [10.495, 1.789, 7.818], [9.468, 9.701, 8.337], [2.093, 6.323, 6.174], [4.251, 1.66, 6.045], [4.317, 9.555, 9.642], [0.936, 2.229, 10.184], [8.511, 8.208, 10.57], [6.706, 8.83, 6.503], [8.045, 3.649, 6.199], [3.403, 9.795, 11.009], [7.286, 5.718, 11.219], [3.29, 5.213, 6.161], [0.367, 6.84, 12.885], [6.56, 0.8, 12.94], [4.679, 6.729, 9.226], [5.153, 1.366, 12.482], [5.266, 4.033, 9.415], [7.382, 7.654, 12.983], [0.925, 4.148, 12.358], [1.117, 7.121, 7.212], [8.139, 4.356, 10.861], [1.428, 1.684, 5.618], [7.371, 4.934, 5.371], [9.78, 4.975, 8.464], [0.635, 0.922, 11.072], [6.162, 5.963, 5.86], [6.855, 2.518, 6.222], [9.676, 9.382, 6.766], [8.59, 4.231, 7.639], [10.389, 1.69, 6.186], [5.289, 8.246, 9.351], [3.717, 4.89, 7.691], [0.492, 8.458, 6.521], [7.364, 7.36, 11.375], [9.299, 5.07, 9.982], [5.92, 2.565, 9.619], [0.337, 7.668, 14.35], [3.57, 8.999, 23.657], [3.563, 4.275, 17.959], [5.277, 7.911, 14.935], [9.18, 7.974, 17.69], [1.821, 2.598, 23.227], [1.822, 7.847, 23.225], [0.244, 4.114, 18.28], [7.073, 6.558, 23.594], [3.563, 0.354, 19.882], [3.57, 5.183, 22.127], [5.321, 7.846, 23.226], [5.203, 10.025, 17.952], [2.254, 3.174, 19.001], [4.861, 2.754, 18.336], [7.095, 5.593, 20.054], [0.075, 10.433, 22.126], [1.675, 8.187, 18.026], [3.561, 5.4, 19.868], [0.069, 3.748, 23.651], [5.32, 9.313, 21.837], [1.673, 1.428, 19.595], [5.58, 1.125, 19.34], [5.318, 6.583, 19.518], [0.034, 9.286, 18.414], [6.883, 3.638, 17.814], [3.582, 7.981, 19.839], [0.072, 6.559, 23.593], [3.572, 1.308, 23.599], [1.822, 4.062, 21.835], [6.104, 8.311, 16.845], [3.37, 9.306, 18.38], [8.823, 9.317, 21.833], [1.823, 1.336, 21.645], [8.824, 6.588, 21.639], [8.821, 2.596, 23.22], [0.072, 9.0, 23.651], [8.667, 1.525, 19.412], [7.068, 3.747, 23.646], [5.318, 1.334, 21.639], [7.072, 1.307, 23.59], [8.733, 6.747, 19.449], [1.786, 6.771, 19.529], [5.321, 6.585, 21.642], [6.478, 3.413, 15.931], [5.319, 2.597, 23.22], [8.82, 4.065, 21.832], [8.827, 1.337, 21.637], [0.071, 5.182, 22.125], [1.824, 6.584, 21.642], [7.071, 10.431, 22.124], [0.006, 0.106, 20.0], [3.571, 3.75, 23.653], [9.884, 8.956, 14.228], [7.07, 5.182, 22.125], [3.571, 10.432, 22.131], [10.455, 7.901, 19.888], [1.685, 0.215, 17.942], [7.15, 2.785, 19.745], [10.258, 6.528, 15.385], [6.817, 7.713, 18.703], [1.824, 9.311, 21.833], [8.822, 7.849, 23.222], [7.207, 0.108, 20.026], [3.571, 6.557, 23.597], [0.072, 1.308, 23.597], [5.319, 4.064, 21.831], [4.238, 7.653, 17.329], [7.072, 8.998, 23.65], [9.082, 2.94, 17.586], [1.29, 3.306, 16.587], [10.41, 3.169, 14.412], [8.944, 5.431, 17.843], [5.448, 5.214, 18.006], [10.447, 2.596, 19.629], [7.798, 0.551, 16.571], [3.787, 4.349, 15.805], [5.604, 5.362, 14.006], [1.822, 5.529, 17.909], [9.261, 0.27, 17.644], [5.215, 1.947, 10.928], [8.992, 6.662, 16.513], [0.073, 5.397, 19.926], [5.293, 3.826, 14.744], [7.058, 9.699, 15.824], [6.498, 6.794, 14.295], [7.387, 6.858, 15.852], [7.997, 9.952, 13.805], [4.551, 2.535, 13.583], [2.144, 3.638, 14.529], [10.306, 1.76, 16.148], [3.488, 6.792, 15.232], [8.598, 1.104, 15.126]]}, "structure_after_r2SCAN": {"cell_angstrom": [10.5, 10.5, 29.0], "elements": "O O O O O O O O O Si O O Si Si O Si Si Si O O O O O O O Si O O O O O Si O O O O O O O O O O Si Si Si O Si O O O Si O O O Si Si O O Si Si Si O Si O Si Si O O Si O Si Si O Hf O O Hf Hf Hf O O Hf Hf O O O O Hf O O O O Hf Hf Hf Hf Hf O O O O Hf Hf O O O Hf O Hf O O O Hf Hf O O Hf O O Hf O Hf O O O Hf Hf O O O O O O Hf O O O O O O O O O O O O Al O O O O O Al O Al O Al O Y O Y Y Y O", "tags": "01101110110101000101001000100111001000011100110111111101000100000100111121112212122111121122111111222112222212221121222222121221111122122212111111111111111111111111", "positions_angstrom": [[2.528, 2.356, 7.885], [2.84, 8.164, 11.126], [9.808, -0.069, 10.792], [9.384, 2.866, 5.612], [0.245, 1.578, 12.502], [2.69, 5.321, 13.357], [7.329, 0.932, 17.322], [5.701, 1.542, 8.271], [4.156, -0.108, 12.164], [1.831, 7.413, 10.093], [9.777, 0.232, 5.882], [1.919, 5.885, 10.628], [1.121, 2.605, 8.659], [10.234, 3.167, 12.76], [4.651, 5.591, 5.343], [5.046, 5.304, 8.497], [5.757, 1.38, 6.658], [9.648, 9.092, 9.853], [10.267, 6.33, 7.698], [8.833, 3.656, 12.123], [6.161, 8.542, 8.0], [0.676, 4.146, 8.503], [6.046, 8.103, 10.718], [8.3, 8.687, 6.331], [2.06, 7.514, 8.483], [2.782, 2.344, 6.267], [1.971, 0.034, 10.883], [6.246, 7.569, 5.557], [6.214, 5.723, 7.465], [2.133, 7.986, 14.467], [0.408, 8.168, 10.128], [1.573, 5.556, 12.192], [2.756, 3.814, 5.579], [6.211, 10.37, 6.183], [7.435, 3.026, 10.043], [10.495, 1.789, 7.818], [9.468, 9.701, 8.337], [2.093, 6.323, 6.174], [4.251, 1.66, 6.045], [4.233, 9.495, 9.574], [0.902, 2.141, 10.156], [8.468, 8.172, 10.466], [6.706, 8.83, 6.503], [8.045, 3.649, 6.199], [3.358, 9.691, 10.964], [7.19, 5.656, 10.935], [3.29, 5.213, 6.161], [0.58, 6.75, 12.599], [6.651, 0.573, 12.636], [4.659, 6.718, 9.21], [5.222, 1.15, 12.316], [5.277, 4.017, 9.394], [7.47, 7.418, 12.805], [0.97, 4.028, 12.118], [1.117, 7.121, 7.212], [8.12, 4.304, 10.798], [1.428, 1.684, 5.618], [7.371, 4.934, 5.371], [9.78, 4.975, 8.464], [0.618, 0.859, 11.081], [6.162, 5.963, 5.86], [6.855, 2.518, 6.222], [9.676, 9.382, 6.766], [8.59, 4.231, 7.639], [10.389, 1.69, 6.186], [5.252, 8.234, 9.315], [3.717, 4.89, 7.691], [0.492, 8.458, 6.521], [7.33, 7.264, 11.206], [9.323, 5.038, 9.983], [5.915, 2.543, 9.592], [0.632, 7.621, 14.018], [3.913, 8.418, 23.159], [3.923, 3.735, 17.51], [5.367, 7.24, 14.732], [9.39, 7.608, 17.266], [2.164, 2.017, 22.728], [2.165, 7.266, 22.726], [0.59, 3.575, 17.813], [7.416, 5.977, 23.095], [3.91, -0.157, 19.435], [3.914, 4.602, 21.628], [5.665, 7.265, 22.727], [5.509, 9.511, 17.475], [2.553, 2.67, 18.528], [5.177, 2.196, 17.879], [7.452, 5.027, 19.536], [0.418, 9.852, 21.628], [2.07, 7.637, 17.446], [3.875, 4.866, 19.369], [0.412, 3.168, 23.152], [5.663, 8.732, 21.339], [2.003, 0.907, 19.111], [5.921, 0.591, 18.887], [5.626, 6.068, 19.028], [0.399, 8.782, 17.876], [7.21, 3.111, 17.406], [3.812, 7.483, 19.505], [0.415, 5.978, 23.095], [3.916, 0.728, 23.101], [2.165, 3.481, 21.337], [6.398, 7.812, 16.425], [3.712, 8.785, 18.017], [9.167, 8.736, 21.335], [2.167, 0.755, 21.147], [9.168, 6.007, 21.141], [9.164, 2.015, 22.721], [0.415, 8.419, 23.152], [9.003, 0.969, 18.931], [7.412, 3.166, 23.148], [5.661, 0.753, 21.141], [7.416, 0.726, 23.092], [9.025, 6.276, 18.97], [2.123, 6.224, 19.039], [5.664, 6.004, 21.143], [6.744, 2.967, 15.55], [5.663, 2.016, 22.722], [9.164, 3.484, 21.334], [9.17, 0.756, 21.139], [0.414, 4.601, 21.626], [2.167, 6.003, 21.143], [7.415, 9.85, 21.626], [0.339, -0.452, 19.484], [3.915, 3.169, 23.154], [10.152, 8.882, 13.87], [7.414, 4.601, 21.626], [3.915, 9.851, 21.632], [10.835, 7.354, 19.326], [2.067, -0.342, 17.511], [7.464, 2.205, 19.312], [10.646, 6.452, 15.072], [7.144, 7.198, 18.297], [2.167, 8.73, 21.335], [9.166, 7.268, 22.723], [7.554, -0.465, 19.524], [3.914, 5.976, 23.098], [0.415, 0.727, 23.098], [5.662, 3.483, 21.332], [4.632, 7.034, 17.184], [7.415, 8.417, 23.152], [9.376, 2.51, 17.147], [1.702, 2.654, 16.111], [10.484, 3.272, 14.324], [9.409, 5.05, 17.36], [5.796, 4.659, 17.587], [10.775, 2.041, 19.137], [8.106, 0.022, 16.106], [4.096, 4.056, 15.409], [6.12, 4.809, 13.454], [2.175, 5.026, 17.346], [9.649, -0.179, 17.086], [5.175, 1.855, 10.83], [9.306, 6.297, 16.076], [0.473, 4.824, 19.448], [5.579, 3.504, 14.42], [7.361, 9.18, 15.34], [6.657, 6.316, 13.983], [7.674, 6.364, 15.456], [8.194, 9.698, 13.29], [4.61, 2.262, 13.418], [2.483, 3.273, 14.168], [10.526, 1.355, 15.535], [3.355, 6.503, 15.257], [8.73, 0.768, 14.671]]}, "run_times": ["melt and quench of 2 cells with the learned potential PET-MAD, 64 runs (164 atoms): 1,967 to 5,320 s each on 4 vCPUs (AMD EPYC, Intel Xeon).", "r²SCAN relaxation, 128 runs (164 atoms): 101 to 835 s each on 16 vCPUs (AMD EPYC, Intel Xeon).", "HSE06 single point, 4 runs (164 atoms): 487 to 615 s each on 16 vCPUs (AMD EPYC)."]}